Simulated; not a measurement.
{"formula": "LaMg3P3", "space_group": "P6_3/mmc", "property": "relaxed structure and formation energy", "method": {"name": "r²SCAN", "program": "dft", "known_error": "On compounds other than oxides and halides in our tests, it missed measured formation enthalpies by 0.06 eV per atom and volumes by 1.6% on average. Its competing phases and elements may have used any of our builds. Put on one zero, their energies agreed within 0.13 meV per atom in nine of ten, but about one magnetic run in fifty ended in another state."}, "notes": ["A learned potential took the relaxation's first steps, and DFT finished it. No distortion of lower symmetry was looked for, except any that an order of spins or orbitals brings, so the crystal may be unstable against one.", "The hull is built from a list of measured and predicted phases of these elements, in the same method. Most of those were relaxed by a learned potential and then loosely by DFT, which in a few left the potential's cell as it was.", "A label such as Mg1 counts that element's sites, in the structure's order.", "The formation energy is relative to double hcp La, hcp Mg and black P (measured enthalpies usually start from red P or else from white P, which lies higher).", "Our list of phases has no other structure of this formula, so none was compared.", "The gap in r²SCAN is typically 20 to 30% too narrow, by our tests."], "structure": {"cell": {"a": 4.254, "c": 21.065}, "sites": [["La", "2a", 0, 0, 0], ["Mg", "2c", "1/3", "2/3", 0.25], ["Mg", "4f", "1/3", "2/3", 0.6322], ["P", "2d", "1/3", "2/3", 0.75], ["P", "4f", "1/3", "2/3", 0.0834]], "relaxed_in": "r²SCAN", "before_relaxation": {"source": "a calculated one, made by putting other elements into a structure from the Materials Project or the Crystallography Open Database and relaxing it with the learned potential PET-OMat", "space_group": "P6_3/mmc", "cell": {"a": 4.267, "c": 21.088}, "sites": [["La", "2a", 0, 0, 0], ["Mg", "2c", "1/3", "2/3", 0.25], ["Mg", "4f", "1/3", "2/3", 0.6316], ["P", "2d", "1/3", "2/3", 0.75], ["P", "4f", "1/3", "2/3", 0.0826]]}}, "values": {"formation_energy_eV_per_atom": -1.09, "energy_above_hull_meV_per_atom": 19, "cohesive_energy_eV_per_atom": 3.84, "band_gap_eV": 1.15, "gap_is_direct": false, "least_direct_gap_eV": 1.6, "density_g_per_cm3": 3.07, "volume_Å3_per_atom": 23.58, "magnetic_order": "none", "dimensions_of_bonding": 3, "is_polar": false, "nearest_neighbours_Å": {"Mg–P": 2.46, "La–P": 3.02}, "neighbours": {"La": "6 P at 3.02 Å [LaP₆ octahedron]", "Mg1": "3 P at 2.46 Å [MgP₃ trigonal plane]", "Mg2": "4 P (1 at 2.48 and 3 at 2.66 Å) [MgP₄ tetrahedron, angles 106 to 113°]", "P1": "5 Mg (3 at 2.46 and 2 at 2.48 Å)", "P2": "3 Mg at 2.66 Å and 3 La at 3.02 Å"}, "shortest_distances_of_other_pairs_Å": {"Mg–Mg": 3.49, "La–Mg": 3.71}, "lowest_mixture_of_other_formulas": [{"formula": "Mg3P2", "space_group": "Ia-3", "share_of_atoms": 0.714, "formation_energy_eV_per_atom": -0.824, "structure_is_from": "the Materials Project"}, {"formula": "LaP", "space_group": "Fm-3m", "share_of_atoms": 0.286, "formation_energy_eV_per_atom": -1.823, "structure_is_from": "the Materials Project"}], "energy_above_that_mixture_meV_per_atom": 19}, "notes_on_the_results": {"notes": ["Through its 6 P, La shares edges with 6 La and 6 Mg, and corners with 6 Mg. Through its 3 P, Mg1 shares corners with 12 Mg (Mg–P–Mg 90 to 120°). Through its 4 P, Mg2 shares edges with 3 La, and corners with 3 La and 10 Mg (Mg–P–Mg 90 to 180°).", "The relaxed crystal is itself among the listed phases, one built by analogy with a form of LaZn₃P₃.", "No moments survive from a start with parallel spins.", "The band gap is indirect, from Γ to M. The least direct gap lies at M."]}, "run_times": {"relaxation_and_ground_state": ["The learned potential PET-MAD, first guess at the structure, which DFT may not use (14 atoms): 12 s on 4 vCPUs (AMD EPYC).", "r²SCAN single point, 2 runs (14 atoms): 15 s (162 k-points) and 20 s (54 k-points, spin-polarised) on 4 vCPUs (AMD EPYC).", "r²SCAN relaxation (14 atoms, 54 k-points, 4 steps): 17 s on 4 vCPUs (AMD EPYC).", "r²SCAN single point with band energies, 2 runs (14 atoms, 54 k-points): 12 s (bands at 8 k-points) and 15 s (bands at 33 k-points) on 4 vCPUs (AMD EPYC).", "Together these used 6.1 vCPU-minutes."]}}